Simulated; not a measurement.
{"formula": "Mn2Ge", "space_group": "P-62m", "property": "surface energy and work function", "of": {"face": "(0 0 0 1)", "terminations": ["Mn3Ge2, with Mn3Ge at 1.69 Å beneath it as cut", "Mn3Ge, with Mn3Ge2 at 1.69 Å beneath it as cut"]}, "method": {"name": "r²SCAN on a slab", "program": "dft", "known_error": "In our r²SCAN tests on four faces of Fe and Ni, work functions were 0.25 to 1.0 eV too low, and Fe's mean surface energy matched measurement; other magnets' are untested."}, "notes": ["The slab was started in the crystal's magnetic order, and no other was tried at the face.", "The surface stress is rough: in our test on one face of a metal, it went from 0.8 to 1.9 N/m with the mesh and the thickness.", "The moments are sizes, for each element's outermost atoms, however deep those lie. Each is within a sphere whose radius is about 0.4 of its atom's shortest bond, so a change in that bond at the face changes the value by that alone.", "The cut breaks 24.0 Mn–Ge (2.42 to 2.63 Å) and 24.0 Mn–Mn (2.80 to 2.86 Å) bonds per nm², for the two new faces together.", "The slab's two sides differ, so its energy and stress are their means, and any pair of numbers is in the order of the terminations.", "The slab is bare and stoichiometric. A learned potential (PET-OMat) chose its cut and starting positions, from which r²SCAN relaxed it, with its middle held. A reconstruction may have been missed, and no other thickness was tried.", "The remaining notes are on the crystal's structure and ground state.", "r²SCAN can give a metal moments that are too large, or that the real one lacks, and can choose the wrong order.", "r²SCAN's large moments on Mn made several metals' volumes over 5% too large in our tests."], "values": {"mean_surface_energy_J_per_m2": 1.47, "work_function_eV": [4.39, 3.9], "mean_tensile_surface_stress_averaged_over_directions_N_per_m": 0.0, "outer_atoms_move_out_from_slab_middle_A": [{"Mn": 0.12, "Ge": 0.12}, {"Mn": -0.06, "Ge": 0.38}], "moment_within_spheres_of_topmost_atoms_μB": [{"Mn": 3.7}, {"Mn": 3.96}], "their_moment_within_spheres_in_the_crystal_μB": [{"Mn": 3.05}, {"Mn": 3.41}]}, "structure": {"cell": {"a": 6.586, "c": 3.379}, "sites": [["Mn", "3f", 0.3984, 0, 0], ["Mn", "3g", 0.7377, 0, 0.5], ["Ge", "1a", 0, 0, 0], ["Ge", "2d", "1/3", "2/3", 0.5]], "relaxed_in": "r²SCAN", "starting_structure": "a calculated one from the Open Quantum Materials Database", "slab": {"atoms": 36, "thickness_A": 13.5, "surface_cell": {"a": 6.59, "b": 6.59, "gamma": 120.0}}}, "ground_state": {"method": "r²SCAN", "program": "dft", "energy_above_hull_meV_per_atom": 4, "magnetic_order": "ferromagnetic"}, "run_times": {"this_property": ["The learned potential PET-OMat, first guess at the structure, which DFT may not use (9 atoms): 8 s on 4 vCPUs (Intel Xeon).", "The learned potential PET-OMat, screening and relaxations of candidate slabs, 3 runs (at most 96 atoms): from 24 s (1 face) to 3.4 min (11 faces) on 16 vCPUs (AMD EPYC), summing to 4.5 min.", "r²SCAN relaxation in a fixed cell, 3 runs (spin-polarised, cell with vacuum): from 49 s (18 atoms, 66 k-points, 4 steps) to 7.0 min (45 atoms, 25 k-points, 5 steps) on 16 vCPUs (Intel Xeon), summing to 10 min.", "r²SCAN single point, 6 runs (spin-polarised): from 31 s (9 atoms, 1,620 k-points) to 4.6 min (45 atoms, 64 k-points, cell with vacuum) on 16 vCPUs (Intel Xeon), summing to 13 min.", "Together these used 7.3 vCPU-hours.", "These runs were for 3 cuts of its faces together."]}}